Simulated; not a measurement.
{"formula": "SnVSbO6", "space_group": "P-31c", "property": "effective masses", "method": {"name": "r²SCAN+U without spin–orbit coupling or phonons, as the bare bands' conductivity masses, averaged over each edge's carriers at 300 K", "program": "The DFT code and BoltzTraP2 26.3.1"}, "notes": ["A carrier's mass is the harmonic mean over directions.", "The distance to the next band is the least at one k-point, among the states within 0.1 eV of the edge.", "The masses are averaged over magnetic domains.", "The moments are held in their order, which a real crystal may have lost at 300 K. Another order, even of nearly the same energy, can halve or double a heavy mass.", "Values are capped at 50 mₑ. A heavier mass is only rough, and the interpolation's noise can make it far too light.", "These masses can depend strongly on the U, and with the same U two codes differed by a quarter in one of our tests. Real carriers in such a crystal may hop as small polarons, which are left out.", "The remaining notes are on the crystal's structure and ground state.", "In our tests on oxides, the gap in r²SCAN with a U missed measured ones by 0.5 eV on average, and was about as often too wide as too narrow.", "r²SCAN+U can choose the wrong magnetic order, or give one to a crystal that really has none."], "caution": "Some of these results are doubtful; see the notes after them.", "structure": {"cell": {"a": 5.124, "c": 8.873}, "sites": [["Sn", "2b", 0, 0, 0], ["V", "2c", "1/3", "2/3", 0.25], ["Sb", "2d", "2/3", "1/3", 0.25], ["O", "12i", 0.0036, 0.3424, 0.6301]], "relaxed_in": "r²SCAN+U (U = 1 eV on V)", "starting_structure": "a calculated one from the Alexandria database"}, "values": {"electron_mass_mₑ": 0.34, "electron_masses_by_direction_mₑ": {"in the ab plane": 0.33, "along c": 0.37}, "electron_density_of_states_mass_mₑ": 0.33, "effective_density_of_conduction_states_at_300_K_per_cm3": 4.8e+18, "distance_to_the_next_conduction_band_of_its_spin_eV": 0.52, "hole_mass_mₑ": 5.5, "hole_masses_by_direction_mₑ": {"in the ab plane": 3.7, "along c": "over 50"}, "hole_density_of_states_mass_mₑ": 13, "effective_density_of_valence_states_at_300_K_per_cm3": 1.1e+21, "distance_to_the_next_valence_band_of_its_spin_eV": 0.0}, "ground_state": {"method": "r²SCAN+U", "program": "dft", "energy_above_hull_meV_per_atom": 81, "magnetic_order": "antiferromagnetic"}, "notes_on_the_results": {"notes": ["Holes: 3.69 mₑ in the ab plane and 190 along c, with a harmonic mean of 5.47. Their density-of-states mass, with all bands and valleys, is 12.8 mₑ. At the edge's own wavevector, the next band of its spin lies 0.02 eV lower. Among the states within 0.1 eV of the edge, that vertical distance falls to zero.", "The gap of these bands, 0.91 eV, is well under HSE06's, 1.99, but HSE06 can overstate the gaps of such compounds, so either may be the nearer.", "The magnetic cell is twice as large as the crystal's primitive cell. That folds the bands, so the next band can be the same one, brought from another wavevector.", "The remaining notes are on the crystal's structure and ground state.", "Another structure of this formula, one built by analogy with a form of CrSnSbO₆, in space group P4_2nm, lies 81 meV per atom below the crystal."], "on_the_method": {"known_error": "We have no test on magnets or on bands as narrow as its holes', whose masses depend strongly on the functional and the U, and whose real carriers often hop as small polarons."}}, "run_times": {"this_property": ["r²SCAN+U single point with band energies, 7 runs (36 atoms, 160 k-points, spin-polarised): from 33 s (bands at 1 k-point) to 2.2 min (bands at 320 k-points) on 16 vCPUs (AMD EPYC), summing to 10 min.", "BoltzTraP2, band interpolation and Boltzmann transport (36 atoms, 10 bands, 435 irreducible k-points): 17 s on 4 vCPUs (AMD EPYC).", "Together these used 2.7 vCPU-hours."]}}